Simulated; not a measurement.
{"material": "amorphous Si₀.₉Ta₀.₁O₁.₇₆N₀.₂ on InAs", "family": "amorphous insulators on silicon, germanium and other cubic channels", "design": {"channel": "InAs", "host": "Si", "guest": "Ta", "share": 0.1, "nitrogen": 0.1}, "what": "one periodic stack of amorphous Si₀.₉Ta₀.₁O₁.₇₆N₀.₂ and InAs(001), with two interfaces", "formula": "In48Ta6As40N12O113Si52", "method": "A stack is periodic, with two abrupt interfaces on InAs(001), and has no native oxide, interlayer, hydrogen or fixed charge. Both of the channel's faces end in In. The insulator has just enough extra anions to take the electrons of the faces' cut bonds. The insulator was melted and quenched between the faces by the learned potential PET-MAD, with every mass set to 25 u, under restraints that keep the channel whole, its back bonds free of anions, the anions apart and the film unpolarised. Then r²SCAN relaxed it for up to about eight steps at one k-point, with the channel's inner planes held, and lined up the two sides by the potentials at their atoms. The insulator's edges are medians over 6 cells of the glass alone, which PET-MAD quenched and r²SCAN relaxed. They are from PBE0 with 1/ε∞ of exact exchange, in one snapshot of PET-MAD's zero-point and 300 K vibrations. The channel's edges are HSE06's at r²SCAN's lattice, with the valence edge raised as spin–orbit coupling raises r²SCAN's. The code is our DFT code, but for the channel's lattice and spin–orbit shift and the glass's ε∞, which are VASP's.", "check_against_measurements": {"summary": "This method failed its check, against internal photoemission from one group on 12 channels and photoemission from seven groups on silicon. Between channels, a change in the insulator's conduction edge over the channel's valence edge was 0.68 eV off (root mean square), where 0.5 was allowed and predicting no change gives 0.70. A change of insulator was 0.69 eV off for electrons, against 0.64, and 0.87 for holes, against 0.92. Without silica, both were about twice as far off as predicting no change. Against internal photoemission, the conduction edges of insulators other than silica lay 0.5 eV too low on silicon, on average, and 0.5 eV too high on germanium. Barriers for holes were 0.7 eV too high on average, and Al₂O₃'s and HfO₂'s on silicon 0.9 to 2.3 eV too high. Nine of the alloy channels weren't compared, SiGe among them. The channel's gap, which the barrier for electrons subtracts, is unchecked, as are the density, the permittivity and the bonds.", "properties": {}}, "caveats": ["The potential feels no long-range field, and it sets where the ions near the interface end up, and so the interface's dipole. Melting eight pairs again in r²SCAN moved their mean barriers by up to 0.7 eV, and the standard errors leave that out.", "A stack has a gap if r²SCAN gives it over 0.3 eV at its one k-point. The others are averaged in, and the mean is unsound if they are the majority.", "By our own rule, a cell is partly crystallised if its cations' strongest Bragg peak is over half a perfect crystal's. Glassy ones have 0.15 to 0.4 of it, and some lie between.", "The hybrid's gaps of these glasses can miss those of real films by about 2 eV either way. Silica's is 9.9 eV against a measured 8.9 (Afanas'ev and Stesmans, 2000)."], "this_stack": {"electron_barrier_ev": null, "hole_barrier_ev": null, "r2scan_gap_at_one_k_point_ev": 0.102}, "mean_of_all_stacks": {"electron_barrier_ev": null, "hole_barrier_ev": null, "percent_with_a_gap": 30.0}, "partly_crystallised": false, "strongest_bragg_peak_of_the_cations": 0.219, "mean_atom_of_the_channel_faces": {"bonds_to_insulator_anions": 2.125, "bonds_to_insulator_cations": 0.25, "bonds_along_the_face": 0.0, "share_with_under_four_bonds": 0.125}, "largest_force_left_ev_angstrom": 0.117, "quench_ps": 13.8, "structure_from_learned_potential": {"lattice_angstrom": [[12.219, 0.0, 0.0], [0.0, 12.219, 0.0], [0.0, 0.0, 34.772]], "sites_fractional": [["In", 0.9749, 0.0142, 0.4351], ["In", 0.2141, 0.2165, 0.4415], ["In", 0.9604, 0.5175, 0.4528], ["In", 0.1935, 0.6984, 0.4281], ["In", 0.5413, 0.0164, 0.435], ["In", 0.763, 0.2738, 0.4177], ["In", 0.4897, 0.5551, 0.4453], ["In", 0.7361, 0.7041, 0.4445], ["As", 0.1188, 0.3778, 0.4017], ["As", 0.3827, 0.1272, 0.3984], ["As", 0.1173, 0.8841, 0.399], ["As", 0.3625, 0.6244, 0.3895], ["As", 0.6088, 0.4017, 0.3963], ["As", 0.8759, 0.1259, 0.3826], ["As", 0.6381, 0.8614, 0.3968], ["As", 0.8719, 0.6198, 0.3939], ["In", 0.0148, 0.2605, 0.3501], ["In", 0.2558, 0.002, 0.3526], ["In", 0.0001, 0.755, 0.3514], ["In", 0.2423, 0.4846, 0.3514], ["In", 0.5009, 0.2549, 0.3522], ["In", 0.7426, 0.9909, 0.3487], ["In", 0.4994, 0.7532, 0.3514], ["In", 0.7456, 0.4989, 0.3492], ["As", 0.125, 0.125, 0.3075], ["As", 0.375, 0.375, 0.3075], ["As", 0.125, 0.625, 0.3075], ["As", 0.375, 0.875, 0.3075], ["As", 0.625, 0.125, 0.3075], ["As", 0.875, 0.375, 0.3075], ["As", 0.625, 0.625, 0.3075], ["As", 0.875, 0.875, 0.3075], ["In", 0.0, 0.0, 0.2635], ["In", 0.25, 0.25, 0.2635], ["In", 0.0, 0.5, 0.2635], ["In", 0.25, 0.75, 0.2635], ["In", 0.5, 0.0, 0.2635], ["In", 0.75, 0.25, 0.2635], ["In", 0.5, 0.5, 0.2635], ["In", 0.75, 0.75, 0.2635], ["As", 0.125, 0.375, 0.2196], ["As", 0.375, 0.125, 0.2196], ["As", 0.125, 0.875, 0.2196], ["As", 0.375, 0.625, 0.2196], ["As", 0.625, 0.375, 0.2196], ["As", 0.875, 0.125, 0.2196], ["As", 0.625, 0.875, 0.2196], ["As", 0.875, 0.625, 0.2196], ["In", 0.0, 0.25, 0.1757], ["In", 0.25, 0.0, 0.1757], ["In", 0.0, 0.75, 0.1757], ["In", 0.25, 0.5, 0.1757], ["In", 0.5, 0.25, 0.1757], ["In", 0.75, 0.0, 0.1757], ["In", 0.5, 0.75, 0.1757], ["In", 0.75, 0.5, 0.1757], ["As", 0.125, 0.125, 0.1318], ["As", 0.375, 0.375, 0.1318], ["As", 0.125, 0.625, 0.1318], ["As", 0.375, 0.875, 0.1318], ["As", 0.625, 0.125, 0.1318], ["As", 0.875, 0.375, 0.1318], ["As", 0.625, 0.625, 0.1318], ["As", 0.875, 0.875, 0.1318], ["In", 0.9917, 0.0113, 0.0896], ["In", 0.2436, 0.2542, 0.088], ["In", 0.0058, 0.4956, 0.0899], ["In", 0.2564, 0.749, 0.0829], ["In", 0.4938, 0.0048, 0.0872], ["In", 0.7426, 0.2544, 0.0868], ["In", 0.4901, 0.5106, 0.087], ["In", 0.733, 0.7665, 0.0915], ["As", 0.1305, 0.3823, 0.0425], ["As", 0.3703, 0.1342, 0.0402], ["As", 0.1345, 0.9119, 0.0461], ["As", 0.3835, 0.6255, 0.0346], ["As", 0.6171, 0.3864, 0.0411], ["As", 0.8627, 0.1232, 0.0416], ["As", 0.6156, 0.8794, 0.0428], ["As", 0.868, 0.6352, 0.0581], ["In", 0.9709, 0.2773, 0.0069], ["In", 0.2338, 0.0402, 0.9912], ["In", 0.9906, 0.7779, 0.0228], ["In", 0.2506, 0.5095, 0.983], ["In", 0.4532, 0.3013, 0.0027], ["In", 0.7594, 0.9766, 0.9986], ["In", 0.5485, 0.7314, 0.9918], ["In", 0.7393, 0.5359, 0.0078], ["N", 0.0916, 0.4661, 0.9532], ["Ta", 0.3162, 0.783, 0.9348], ["Si", 0.6561, 0.4811, 0.8498], ["O", 0.7015, 0.1761, 0.6248], ["O", 0.4219, 0.4309, 0.8226], ["O", 0.3785, 0.4624, 0.8947], ["O", 0.1042, 0.596, 0.4589], ["O", 0.6541, 0.2893, 0.4918], ["Si", 0.3858, 0.3529, 0.9203], ["Si", 0.526, 0.7932, 0.4921], ["Si", 0.2118, 0.5838, 0.5468], ["O", 0.9677, 0.2738, 0.9491], ["O", 0.4433, 0.5754, 0.7211], ["O", 0.9476, 0.4601, 0.8267], ["O", 0.3656, 0.718, 0.5957], ["O", 0.6788, 0.2168, 0.6965], ["O", 0.8768, 0.1768, 0.6668], ["N", 0.3415, 0.3703, 0.9649], ["O", 0.3357, 0.4154, 0.6093], ["Si", 0.9291, 0.9168, 0.5212], ["O", 0.1186, 0.31, 0.8991], ["O", 0.5335, 0.5889, 0.5853], ["O", 0.7717, 0.3648, 0.6567], ["O", 0.9768, 0.0504, 0.8483], ["O", 0.1537, 0.9328, 0.8364], ["O", 0.1702, 0.1201, 0.8704], ["Si", 0.6195, 0.3574, 0.5303], ["N", 0.2919, 0.5878, 0.6616], ["Si", 0.7595, 0.2341, 0.6608], ["Si", 0.5516, 0.9982, 0.717], ["O", 0.8481, 0.1531, 0.7399], ["Ta", 0.2974, 0.4724, 0.709], ["O", 0.9932, 0.4942, 0.7569], ["Si", 0.9309, 0.7686, 0.8787], ["O", 0.4757, 0.7377, 0.5307], ["O", 0.9473, 0.6412, 0.8678], ["Si", 0.4323, 0.6491, 0.5633], ["O", 0.4843, 0.775, 0.6539], ["O", 0.5258, 0.3127, 0.6218], ["N", 0.6423, 0.0647, 0.7462], ["O", 0.6553, 0.1614, 0.8984], ["Ta", 0.9997, 0.543, 0.986], ["Si", 0.1, 0.9921, 0.5742], ["O", 0.4516, 0.8855, 0.8239], ["Ta", 0.3328, 0.7374, 0.6514], ["O", 0.9747, 0.3134, 0.7138], ["O", 0.3457, 0.9853, 0.6282], ["O", 0.5112, 0.9281, 0.4909], ["O", 0.1143, 0.0142, 0.6195], ["Si", 0.8153, 0.7337, 0.9556], ["O", 0.3186, 0.2495, 0.8926], ["O", 0.6823, 0.0022, 0.9489], ["Si", 0.1604, 0.8201, 0.859], ["O", 0.9151, 0.6424, 0.9585], ["Ta", 0.6711, 0.6105, 0.6122], ["Si", 0.9009, 0.5183, 0.8642], ["Si", 0.8615, 0.9818, 0.8428], ["Si", 0.726, 0.5785, 0.5161], ["O", 0.7013, 0.4601, 0.5351], ["O", 0.5091, 0.3005, 0.924], ["O", 0.0978, 0.636, 0.0112], ["O", 0.3859, 0.4467, 0.4711], ["N", 0.7999, 0.0194, 0.8034], ["O", 0.1487, 0.5251, 0.8115], ["O", 0.3624, 0.1986, 0.6362], ["N", 0.3737, 0.3729, 0.6819], ["Si", 0.0865, 0.3276, 0.6255], ["O", 0.8389, 0.5985, 0.4916], ["O", 0.6192, 0.9073, 0.6903], ["O", 0.6196, 0.883, 0.5622], ["O", 0.8879, 0.4379, 0.0011], ["O", 0.3869, 0.0208, 0.5391], ["O", 0.1265, 0.2401, 0.6578], ["O", 0.4644, 0.7797, 0.9433], ["O", 0.5491, 0.5557, 0.8617], ["O", 0.5666, 0.9682, 0.8862], ["Si", 0.7118, 0.7989, 0.5422], ["O", 0.197, 0.5933, 0.5925], ["O", 0.8859, 0.967, 0.4816], ["Si", 0.8734, 0.442, 0.6452], ["O", 0.3875, 0.0654, 0.8561], ["O", 0.0431, 0.3045, 0.5129], ["O", 0.3117, 0.4178, 0.7598], ["N", 0.0964, 0.3201, 0.7922], ["O", 0.9353, 0.4398, 0.9002], ["O", 0.211, 0.8362, 0.6501], ["O", 0.5032, 0.329, 0.7661], ["Si", 0.2685, 0.0295, 0.5167], ["Si", 0.025, 0.3702, 0.9249], ["O", 0.2797, 0.6371, 0.7665], ["Si", 0.713, 0.1685, 0.4915], ["O", 0.0418, 0.1084, 0.7087], ["O", 0.6492, 0.4604, 0.8041], ["O", 0.7059, 0.2872, 0.7656], ["O", 0.9003, 0.3486, 0.4568], ["N", 0.317, 0.2404, 0.8065], ["Si", 0.5754, 0.5665, 0.7036], ["Si", 0.5058, 0.8567, 0.7824], ["O", 0.6364, 0.8712, 0.7848], ["O", 0.3364, 0.613, 0.8414], ["Si", 0.1583, 0.1617, 0.6962], ["O", 0.144, 0.4512, 0.7082], ["O", 0.6533, 0.2761, 0.5641], ["N", 0.3482, 0.553, 0.5398], ["O", 0.6568, 0.3667, 0.8735], ["O", 0.98, 0.9997, 0.554], ["O", 0.8444, 0.1872, 0.499], ["O", 0.5979, 0.5458, 0.6577], ["O", 0.6303, 0.4736, 0.7299], ["O", 0.7887, 0.0015, 0.8823], ["O", 0.2646, 0.6488, 0.948], ["Si", 0.1847, 0.2249, 0.782], ["O", 0.4674, 0.9339, 0.746], ["O", 0.6662, 0.7952, 0.4965], ["O", 0.683, 0.1252, 0.4486], ["O", 0.3413, 0.7594, 0.7079], ["O", 0.478, 0.0698, 0.6862], ["Si", 0.4218, 0.5209, 0.8554], ["O", 0.2733, 0.8152, 0.8841], ["O", 0.0582, 0.8045, 0.889], ["Si", 0.1417, 0.355, 0.5393], ["Si", 0.497, 0.9918, 0.8474], ["Si", 0.3732, 0.1947, 0.8485], ["O", 0.7692, 0.5372, 0.8617], ["O", 0.1932, 0.1449, 0.9472], ["Si", 0.1035, 0.0539, 0.8367], ["O", 0.8581, 0.8349, 0.9845], ["O", 0.2325, 0.9036, 0.503], ["O", 0.8937, 0.8496, 0.8448], ["Si", 0.6019, 0.7857, 0.6741], ["Si", 0.3829, 0.6859, 0.7427], ["O", 0.8282, 0.8577, 0.543], ["O", 0.0353, 0.1642, 0.4595], ["O", 0.0263, 0.8308, 0.5087], ["Si", 0.2331, 0.6237, 0.8112], ["O", 0.1683, 0.7307, 0.825], ["Si", 0.599, 0.2201, 0.6011], ["O", 0.1272, 0.3001, 0.5814], ["O", 0.1396, 0.1055, 0.7961], ["O", 0.9569, 0.3604, 0.622], ["Si", 0.7181, 0.1784, 0.7391], ["Si", 0.373, 0.4298, 0.5167], ["O", 0.5785, 0.0543, 0.8182], ["Si", 0.3695, 0.0848, 0.6599], ["Si", 0.6765, 0.0295, 0.904], ["Si", 0.4, 0.3268, 0.6377], ["O", 0.1425, 0.8656, 0.5698], ["O", 0.684, 0.7447, 0.6378], ["N", 0.699, 0.6681, 0.9704], ["O", 0.4955, 0.2451, 0.8527], ["N", 0.7163, 0.6666, 0.5559], ["O", 0.4697, 0.7331, 0.7726], ["O", 0.6378, 0.587, 0.479], ["O", 0.6162, 0.6938, 0.7081], ["O", 0.6499, 0.0846, 0.5204], ["O", 0.4892, 0.7334, 0.454], ["Si", 0.9564, 0.2501, 0.483], ["O", 0.1896, 0.6974, 0.5245], ["N", 0.2433, 0.0601, 0.6812], ["Si", 0.1882, 0.2, 0.9059], ["O", 0.537, 0.1078, 0.5868], ["O", 0.4902, 0.3815, 0.5322], ["O", 0.1258, 0.4874, 0.5349], ["O", 0.8067, 0.5356, 0.6197], ["Si", 0.9371, 0.1876, 0.7087], ["O", 0.269, 0.3422, 0.5233], ["Si", 0.0128, 0.4403, 0.7155], ["Si", 0.0491, 0.4438, 0.7969], ["Si", 0.2464, 0.5095, 0.6245], ["Ta", 0.5388, 0.0072, 0.5459], ["Si", 0.2177, 0.9681, 0.6448], ["Si", 0.3891, 0.3505, 0.7883], ["Si", 0.622, 0.3883, 0.7665], ["Si", 0.5849, 0.2644, 0.8865], ["O", 0.2752, 0.111, 0.4814], ["O", 0.2114, 0.2162, 0.7347], ["O", 0.1398, 0.4427, 0.6365], ["O", 0.9382, 0.4973, 0.6812], ["O", 0.1802, 0.0694, 0.5488], ["O", 0.8361, 0.7785, 0.9122], ["Si", 0.6751, 0.001, 0.7899], ["O", 0.2616, 0.8951, 0.9641], ["Si", 0.1493, 0.8212, 0.5262]]}, "structure_after_r2scan": {"lattice_angstrom": [[12.219, 0.0, 0.0], [0.0, 12.219, 0.0], [0.0, 0.0, 34.772]], "sites_fractional": [["In", 0.9797, 0.0013, 0.4354], ["In", 0.2207, 0.2073, 0.444], ["In", 0.9705, 0.5033, 0.4571], ["In", 0.2023, 0.6954, 0.4299], ["In", 0.5454, 0.0056, 0.4358], ["In", 0.7695, 0.266, 0.4211], ["In", 0.5109, 0.5264, 0.4455], ["In", 0.7211, 0.6987, 0.4408], ["As", 0.1239, 0.3715, 0.4041], ["As", 0.3871, 0.1224, 0.4], ["As", 0.122, 0.8757, 0.3986], ["As", 0.3721, 0.6157, 0.3937], ["As", 0.6181, 0.3915, 0.3953], ["As", 0.8809, 0.1209, 0.3839], ["As", 0.6405, 0.8591, 0.3938], ["As", 0.8764, 0.6138, 0.3985], ["In", 0.0159, 0.2608, 0.3514], ["In", 0.2563, 0.0016, 0.3533], ["In", 0.9966, 0.7501, 0.3527], ["In", 0.2433, 0.4859, 0.3535], ["In", 0.4986, 0.2508, 0.3524], ["In", 0.7445, 0.9938, 0.3485], ["In", 0.4951, 0.7488, 0.352], ["In", 0.7513, 0.5026, 0.3502], ["As", 0.125, 0.125, 0.3075], ["As", 0.375, 0.375, 0.3075], ["As", 0.125, 0.625, 0.3075], ["As", 0.375, 0.875, 0.3075], ["As", 0.625, 0.125, 0.3075], ["As", 0.875, 0.375, 0.3075], ["As", 0.625, 0.625, 0.3075], ["As", 0.875, 0.875, 0.3075], ["In", 0.0, 0.0, 0.2635], ["In", 0.25, 0.25, 0.2635], ["In", 0.0, 0.5, 0.2635], ["In", 0.25, 0.75, 0.2635], ["In", 0.5, 0.0, 0.2635], ["In", 0.75, 0.25, 0.2635], ["In", 0.5, 0.5, 0.2635], ["In", 0.75, 0.75, 0.2635], ["As", 0.125, 0.375, 0.2196], ["As", 0.375, 0.125, 0.2196], ["As", 0.125, 0.875, 0.2196], ["As", 0.375, 0.625, 0.2196], ["As", 0.625, 0.375, 0.2196], ["As", 0.875, 0.125, 0.2196], ["As", 0.625, 0.875, 0.2196], ["As", 0.875, 0.625, 0.2196], ["In", 0.0, 0.25, 0.1757], ["In", 0.25, 0.0, 0.1757], ["In", 0.0, 0.75, 0.1757], ["In", 0.25, 0.5, 0.1757], ["In", 0.5, 0.25, 0.1757], ["In", 0.75, 0.0, 0.1757], ["In", 0.5, 0.75, 0.1757], ["In", 0.75, 0.5, 0.1757], ["As", 0.125, 0.125, 0.1318], ["As", 0.375, 0.375, 0.1318], ["As", 0.125, 0.625, 0.1318], ["As", 0.375, 0.875, 0.1318], ["As", 0.625, 0.125, 0.1318], ["As", 0.875, 0.375, 0.1318], ["As", 0.625, 0.625, 0.1318], ["As", 0.875, 0.875, 0.1318], ["In", 0.9949, 0.0078, 0.0888], ["In", 0.2493, 0.2494, 0.0875], ["In", 0.0092, 0.4922, 0.09], ["In", 0.2588, 0.7453, 0.082], ["In", 0.4961, 0.0023, 0.0868], ["In", 0.7464, 0.25, 0.0864], ["In", 0.4929, 0.5076, 0.0865], ["In", 0.7331, 0.7659, 0.0913], ["As", 0.1333, 0.377, 0.0428], ["As", 0.3737, 0.128, 0.0397], ["As", 0.1365, 0.9059, 0.0449], ["As", 0.3861, 0.6207, 0.0342], ["As", 0.6214, 0.3814, 0.0414], ["As", 0.8646, 0.1175, 0.0405], ["As", 0.6157, 0.8753, 0.0421], ["As", 0.8688, 0.6326, 0.0597], ["In", 0.9758, 0.2704, 0.0061], ["In", 0.2373, 0.0314, 0.9904], ["In", 0.9913, 0.771, 0.0222], ["In", 0.2554, 0.4971, 0.9827], ["In", 0.4615, 0.2921, 0.0016], ["In", 0.7627, 0.9679, 0.9976], ["In", 0.5548, 0.7245, 0.9904], ["In", 0.7455, 0.5305, 0.0085], ["N", 0.0958, 0.4592, 0.9536], ["Ta", 0.3227, 0.7718, 0.9352], ["Si", 0.66, 0.4601, 0.8493], ["O", 0.7149, 0.1472, 0.6249], ["O", 0.4273, 0.4073, 0.8234], ["O", 0.3826, 0.4479, 0.8947], ["O", 0.1155, 0.5825, 0.4561], ["O", 0.6667, 0.2717, 0.4931], ["Si", 0.3888, 0.3387, 0.9202], ["Si", 0.545, 0.7714, 0.4925], ["Si", 0.2239, 0.5607, 0.5465], ["O", 0.9693, 0.2697, 0.9485], ["O", 0.4533, 0.5522, 0.7214], ["O", 0.9529, 0.4403, 0.8261], ["O", 0.3775, 0.6953, 0.5942], ["O", 0.6929, 0.1921, 0.6963], ["O", 0.8908, 0.1508, 0.6666], ["N", 0.345, 0.3577, 0.9652], ["O", 0.3526, 0.3907, 0.6089], ["Si", 0.9417, 0.897, 0.5212], ["O", 0.1246, 0.3033, 0.8996], ["O", 0.5455, 0.5652, 0.5845], ["O", 0.7849, 0.3373, 0.6548], ["O", 0.9795, 0.0402, 0.8497], ["O", 0.1559, 0.9205, 0.8386], ["O", 0.1733, 0.1125, 0.8694], ["Si", 0.6288, 0.3352, 0.5324], ["N", 0.3077, 0.5641, 0.6609], ["Si", 0.7732, 0.207, 0.6605], ["Si", 0.5627, 0.9735, 0.7165], ["O", 0.8595, 0.1268, 0.7397], ["Ta", 0.3073, 0.4487, 0.7086], ["O", 0.9991, 0.4723, 0.7561], ["Si", 0.9338, 0.7551, 0.8764], ["O", 0.4877, 0.7107, 0.5284], ["O", 0.9454, 0.6301, 0.8624], ["Si", 0.4449, 0.6249, 0.5625], ["O", 0.4967, 0.7504, 0.6531], ["O", 0.5401, 0.285, 0.6239], ["N", 0.6508, 0.0415, 0.746], ["O", 0.656, 0.1434, 0.9011], ["Ta", 0.006, 0.535, 0.9875], ["Si", 0.1129, 0.9701, 0.5741], ["O", 0.4523, 0.8658, 0.8235], ["Ta", 0.3447, 0.715, 0.6506], ["O", 0.9862, 0.2876, 0.7142], ["O", 0.3568, 0.96, 0.628], ["O", 0.5226, 0.9037, 0.4903], ["O", 0.1266, 0.9916, 0.6194], ["Si", 0.8208, 0.7249, 0.9548], ["O", 0.322, 0.2351, 0.8932], ["O", 0.6759, 0.9774, 0.9491], ["Si", 0.1653, 0.8043, 0.8586], ["O", 0.921, 0.6351, 0.9604], ["Ta", 0.6831, 0.5853, 0.6121], ["Si", 0.9046, 0.5049, 0.8619], ["Si", 0.8628, 0.9733, 0.8446], ["Si", 0.7478, 0.5521, 0.5183], ["O", 0.7043, 0.4404, 0.5392], ["O", 0.5117, 0.2854, 0.925], ["O", 0.0991, 0.6293, 0.0141], ["O", 0.4032, 0.4214, 0.471], ["N", 0.7953, 0.0156, 0.8073], ["O", 0.1506, 0.5128, 0.8109], ["O", 0.3733, 0.1744, 0.6361], ["N", 0.3855, 0.3491, 0.6822], ["Si", 0.101, 0.3035, 0.6253], ["O", 0.8707, 0.553, 0.5021], ["O", 0.6306, 0.8817, 0.6904], ["O", 0.6322, 0.8602, 0.5623], ["O", 0.8941, 0.4318, 0.0033], ["O", 0.4005, 0.0057, 0.5364], ["O", 0.1377, 0.215, 0.6577], ["O", 0.4715, 0.7613, 0.9409], ["O", 0.5538, 0.5362, 0.8607], ["O", 0.5711, 0.95, 0.8844], ["Si", 0.7277, 0.7775, 0.5434], ["O", 0.2103, 0.5669, 0.5922], ["O", 0.895, 0.9475, 0.482], ["Si", 0.8859, 0.4165, 0.6443], ["O", 0.3879, 0.0459, 0.8579], ["O", 0.0515, 0.2842, 0.5135], ["O", 0.3221, 0.3982, 0.7598], ["N", 0.1064, 0.3036, 0.7927], ["O", 0.9427, 0.4367, 0.9], ["O", 0.2205, 0.8123, 0.65], ["O", 0.5117, 0.3045, 0.7669], ["Si", 0.2799, 0.0071, 0.5156], ["Si", 0.0298, 0.3647, 0.9244], ["O", 0.2878, 0.6183, 0.7657], ["Si", 0.7223, 0.1493, 0.492], ["O", 0.0536, 0.0825, 0.7087], ["O", 0.6551, 0.4361, 0.8038], ["O", 0.716, 0.2635, 0.7651], ["O", 0.9072, 0.3312, 0.4578], ["N", 0.3233, 0.219, 0.8064], ["Si", 0.5844, 0.5419, 0.7035], ["Si", 0.5121, 0.8357, 0.7828], ["O", 0.6418, 0.8535, 0.788], ["O", 0.3415, 0.5937, 0.8402], ["Si", 0.1694, 0.1371, 0.6964], ["O", 0.1537, 0.428, 0.7084], ["O", 0.6632, 0.2498, 0.5648], ["N", 0.3599, 0.5291, 0.5391], ["O", 0.6594, 0.3474, 0.8742], ["O", 0.9937, 0.9801, 0.5536], ["O", 0.854, 0.1662, 0.4991], ["O", 0.6069, 0.5222, 0.6575], ["O", 0.6387, 0.4483, 0.7296], ["O", 0.7951, 0.9875, 0.8857], ["O", 0.2655, 0.6427, 0.9514], ["Si", 0.1903, 0.2064, 0.7819], ["O", 0.4775, 0.9097, 0.7453], ["O", 0.6833, 0.7764, 0.4976], ["O", 0.6894, 0.1111, 0.4487], ["O", 0.3537, 0.7359, 0.7068], ["O", 0.4899, 0.0447, 0.6853], ["Si", 0.4264, 0.5018, 0.8545], ["O", 0.276, 0.8002, 0.8848], ["O", 0.0619, 0.7841, 0.8878], ["Si", 0.1528, 0.3327, 0.5389], ["Si", 0.4964, 0.9734, 0.8466], ["Si", 0.3752, 0.175, 0.849], ["O", 0.7725, 0.5174, 0.8611], ["O", 0.1923, 0.135, 0.9469], ["Si", 0.1054, 0.0413, 0.8371], ["O", 0.8624, 0.828, 0.9833], ["O", 0.2472, 0.8791, 0.5033], ["O", 0.8969, 0.8416, 0.8443], ["Si", 0.6137, 0.7601, 0.674], ["Si", 0.3934, 0.6635, 0.7422], ["O", 0.8435, 0.8375, 0.5443], ["O", 0.0438, 0.1494, 0.459], ["O", 0.0392, 0.8116, 0.5081], ["Si", 0.2385, 0.608, 0.8101], ["O", 0.1783, 0.7185, 0.8237], ["Si", 0.6114, 0.193, 0.6022], ["O", 0.1417, 0.2774, 0.581], ["O", 0.1421, 0.0877, 0.7958], ["O", 0.9723, 0.3381, 0.6211], ["Si", 0.7297, 0.1536, 0.7392], ["Si", 0.3851, 0.4055, 0.5164], ["O", 0.5716, 0.0386, 0.8164], ["Si", 0.3807, 0.0604, 0.6596], ["Si", 0.6774, 0.011, 0.9044], ["Si", 0.4132, 0.3018, 0.6382], ["O", 0.1542, 0.8433, 0.5697], ["O", 0.6973, 0.7184, 0.6384], ["N", 0.7053, 0.6599, 0.9706], ["O", 0.4978, 0.2235, 0.8543], ["N", 0.731, 0.6457, 0.5567], ["O", 0.4788, 0.7112, 0.7726], ["O", 0.6682, 0.5623, 0.4792], ["O", 0.6257, 0.669, 0.7083], ["O", 0.6589, 0.0638, 0.5202], ["O", 0.5308, 0.7075, 0.4524], ["Si", 0.9641, 0.2324, 0.4832], ["O", 0.1998, 0.6745, 0.5247], ["N", 0.2552, 0.0361, 0.6812], ["Si", 0.1903, 0.1906, 0.9055], ["O", 0.548, 0.0818, 0.5876], ["O", 0.4984, 0.3535, 0.5335], ["O", 0.138, 0.465, 0.534], ["O", 0.819, 0.5108, 0.6194], ["Si", 0.949, 0.1616, 0.7088], ["O", 0.2786, 0.3188, 0.5213], ["Si", 0.0225, 0.415, 0.7155], ["Si", 0.0557, 0.4255, 0.7964], ["Si", 0.2631, 0.4843, 0.624], ["Ta", 0.5504, 0.9845, 0.546], ["Si", 0.2288, 0.944, 0.645], ["Si", 0.3968, 0.3282, 0.7883], ["Si", 0.6306, 0.3631, 0.7662], ["Si", 0.587, 0.246, 0.8877], ["O", 0.2784, 0.0857, 0.4793], ["O", 0.2198, 0.1946, 0.7347], ["O", 0.1582, 0.416, 0.6369], ["O", 0.9488, 0.4706, 0.6808], ["O", 0.1945, 0.046, 0.5487], ["O", 0.8424, 0.7626, 0.911], ["Si", 0.6759, 0.9854, 0.7914], ["O", 0.2803, 0.8872, 0.9656], ["Si", 0.1612, 0.7988, 0.5262]]}, "definitions": "The barrier for holes is the channel's valence edge less the insulator's, and that for electrons is the insulator's conduction edge less the channel's. By our own rule, the glass's valence edge passes over one filled level for every 20 anions, which in oxides usually puts it 0.2 to 0.7 eV under the highest, and with nitrogen can put it further. Its conduction edge passes over up to as many empty levels that are spread over fewer than ten atoms.", "notes_on_the_results": {"why_null": "Most of this design's stacks have no gap, so charge can cross their interfaces and pin the line-up. The mean barriers are left null, as are those of each stack with no gap."}, "run_times": ["r²SCAN and HSE06 on the channel's crystal in our DFT code (8 atoms): 52 s on 16 vCPUs (AMD EPYC).", "melt, quench and vibrations of the glass with PET-MAD, 6 runs (115 atoms): 2,370 to 4,252 s each on 4 vCPUs (AMD EPYC).", "r²SCAN relaxation of the glass in our DFT code, 6 runs (115 atoms): 132 to 365 s each on 16 vCPUs (AMD EPYC, Intel Xeon).", "levels of the glass in our DFT code, once with HSE06 and twice with dielectric-dependent PBE0, 6 runs (115 atoms): 312 to 806 s each on 16 vCPUs (AMD EPYC, Intel Xeon).", "melt and quench of the insulator on the channel with PET-MAD, 10 runs (271 atoms): 1,083 to 1,576 s each on 16 vCPUs (AMD EPYC).", "r²SCAN relaxation of the stack in our DFT code, 10 runs (271 atoms): 432 to 842 s each on 16 vCPUs (AMD EPYC, Intel Xeon)."]}